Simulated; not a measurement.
{"formula": "CeCuIn", "space_group": "P-62m", "property": "magnetic moments under pressure", "method": {"name": "r²SCAN, from cells of slightly less and more volume with the shape and atoms relaxed, at 0 K", "program": "dft", "known_error": "In our tests of r²SCAN on three strongly magnetic metals, the net moment's fall with pressure was within 12% of the measured one in two of them, but three times too small in YFe₂, and in 29 crystals whose d ln m/d ln V was 1 or more, another meta-GGA found no magnetic order in half, and typically differed by a factor of two in the rest."}, "notes": ["The remaining notes are on the crystal's structure and ground state.", "r²SCAN leaves the 4f electron of trivalent Ce at the Fermi level, which can make an insulator a metal. A partly filled 4f shell has several states in r²SCAN, and a calculation can end in one that is up to 0.1 eV per atom above the lowest.", "r²SCAN can give a metal moments that are too large, or that the real one lacks, and can choose the wrong order."], "caution": "Some of these results are doubtful; see the notes after them.", "structure": {"cell": {"a": 7.394, "c": 4.305}, "sites": [["Ce", "3f", 0.418, 0, 0], ["Cu", "1a", 0, 0, 0], ["Cu", "2d", "1/3", "2/3", 0.5], ["In", "3g", 0.7561, 0, 0.5]], "relaxed_in": "r²SCAN", "starting_structure": "a calculated one from the Materials Project"}, "values": {"log_moment_slope_with_log_volume": null, "hydrostatic_bulk_modulus_GPa": null}, "ground_state": {"method": "r²SCAN", "program": "dft", "energy_above_hull_meV_per_atom": 0, "magnetic_order": "antiferromagnetic"}, "notes_on_the_results": {"notes": ["Under pressure the energy jumps in a strained cell, as it does where the electrons end in another state, so no slope is given.", "Its elastic constants didn't settle whether the structure is mechanically stable, and these results are for it with its symmetry kept.", "The remaining notes are on the crystal's structure and ground state.", "Learned potentials relaxed some other structures of this formula and put them higher, and DFT didn't calculate them, so one may still be lower.", "In its magnetic order, a distortion shifts atoms by up to 0.03 Å, which is averaged out in the structure that is given."]}, "run_times": {"this_property": ["r²SCAN relaxation in a fixed cell, with its SCF unconverged, 5 runs (18 atoms, 216 k-points, spin-polarised): 8.8 to 12 min each on 16 vCPUs (AMD EPYC), summing to 52 min.", "r²SCAN relaxation in a fixed cell, 2 runs (18 atoms, 216 k-points, spin-polarised, 5 steps): 40 to 51 min each on 32 vCPUs (AMD EPYC).", "Together these used 63 vCPU-hours."]}}